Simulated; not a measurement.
{"formula": "PtSe2", "space_group": "P-3m1", "property": "orbital make-up of the electronic states", "method": {"name": "r²SCAN+rVV10, with Löwdin's projections of the states", "program": "our DFT code", "known_error": "In our tests on 61 crystals, our DFT code and VASP agreed within 0.05 eV on a centre and 1 point on a share nine times in ten, but another choice of orbitals often changes a share by 10 to 60% of itself, and typically moves a centre by 0.1 eV, or by 0.3 for an early metal's d and 0.7 for a metal's p."}, "notes": ["Our DFT code projects the states on free atoms' orbitals, made orthogonal by Löwdin's method, and our own script averages over energy, so counts and shares are approximate.", "A shell's centre is the mean energy of the middle 80% of its filled states, over all its element's atoms, and its marks are the means around their 10% and 90% points. Its count includes its share of the bonds, so a formally empty shell has one too.", "Energies are from the Fermi level, and states are counted down to −12 eV, or −17 for Se 4p. A shell may have gaps between its marks, so its centre is a mean and needn't be a level. Weight in a distant band can pull a mark far out, and the centre too.", "Densities of states are of both spins, and are converged to about 5%, except beside narrow peaks and in dips. Those at the Fermi level are averaged over about 0.1 eV, so beside a steep edge they take in its tail.", "The rest of the states lies in shells that aren't named, such as most elements' outer s, or in no orbital, as between the atoms. Most metals' empty p shells aren't projected on, so their neighbours' counts and shares take in part of that weight.", "These states are calculated without spin–orbit coupling, which would split Pt 5d and Se 4p."], "structure": {"cell": {"a": 3.729, "c": 5.271}, "sites": [["Pt", "1a", 0, 0, 0], ["Se", "2d", "1/3", "2/3", 0.2464]], "relaxed_in": "r²SCAN+rVV10", "starting_structure": "a measured one from the Crystallography Open Database"}, "values": {"filled_shells": {"Pt 5d": {"electrons_per_atom": 8.4, "centre_eV": -4.6, "lower_mark_eV": -6.5, "upper_mark_eV": -2.5}, "Se 4p": {"electrons_per_atom": 4.3, "centre_eV": -4.1, "lower_mark_eV": -6.8, "upper_mark_eV": -1.4}}, "states_at_the_fermi_level_per_eV_per_atom": 0.081, "mean_states_per_eV_per_atom_in_ranges_from_the_fermi_level": {"−1.5 to 0 eV": 0.25, "−0.3 to 0 eV": 0.056, "0 to 0.3 eV": 0.26, "0 to 1.5 eV": 0.63}, "shares_at_the_fermi_level_percent": {"Se 4p": 64, "Pt 5d": 29, "the rest": 7}, "states_at_the_fermi_level_per_eV_per_atom_of_its_element": {"Pt 5d": 0.069, "Se 4p": 0.077}}, "ground_state": {"method": "r²SCAN+rVV10", "program": "our DFT code", "energy_above_hull_meV_per_atom": 0, "magnetic_order": "none"}, "notes_on_the_results": {"notes": ["Within 1.5 eV of the Fermi level the density of states, per eV and atom and averaged over about 0.1 eV, is highest (1.11) at +1.45 eV. Within 1.5 eV of the Fermi level it is lowest (0.047) at −0.10 eV."]}, "run_times": {"this_property": ["Our DFT code, r²SCAN+rVV10 single point with density of states (3 atoms, 847 k-points, 5,200-point k-mesh for the density of states): 14 s on 4 vCPUs (AMD EPYC)."]}}